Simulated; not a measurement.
{"formula": "SbSCl", "space_group": "Pnma", "property": "Mössbauer parameters", "of": {"nucleus": "121Sb"}, "method": {"name": "r²SCAN+rVV10", "program": "dft", "known_error": "In our tests its isomer shifts missed 16 measured ones by 0.5 mm/s on average, and its quadrupole couplings missed 83 measured ones of various elements, three of them Sb's, by 10% in the median."}, "notes": ["The parameters are for atoms at rest. Velocities are for the γ ray of 37.13 keV. The coupling is eQVzz, for the ground level's tabulated quadrupole moment Q of −543 mb (Stone, IAEA, INDC(NDS)-0833, 2021).", "The isomer shift is against InSb, from the density at the nucleus by a straight line that is fitted to the measured shifts of 16 sites. In our tests that line put InSb itself at +0.47 mm/s, and not at zero. How well it ranks similar crystals hasn't been tested.", "Spin–orbit coupling is left out, which can move the gradients at and beside Sb. In our tests it moved some heavy elements' by next to nothing, and Bi's in Bi₂Se₃ by over half.", "The remaining notes are on the crystal's structure and ground state.", "The gap in r²SCAN+rVV10 is typically 20 to 30% too narrow, by our tests.", "With spin–orbit coupling a gap in r²SCAN+rVV10 is usually too narrow, so it needn't be nearer the real one than the gap without."], "values": {"sites": {"Sb": {"isomer_shift_mm_per_s": -7.16, "quadrupole_coupling_mm_per_s": 10.44, "Vzz_1e21_V_per_m2": -23.8, "asymmetry": 0.17, "Vzz_axis": "at 16° to its shortest bond (to S)"}}}, "structure": {"cell": {"a": 7.954, "b": 3.877, "c": 9.83}, "sites": [["Sb", "4c", 0.1206, 0.25, 0.1356], ["S", "4c", 0.3284, 0.25, 0.4563], ["Cl", "4c", 0.0195, 0.25, 0.6929]], "relaxed_in": "r²SCAN+rVV10", "starting_structure": "a calculated one from the Open Quantum Materials Database"}, "ground_state": {"method": "r²SCAN+rVV10", "program": "dft", "energy_above_hull_meV_per_atom": 0, "magnetic_order": "none"}, "notes_on_the_results": {"notes": ["By Löwdin's projections, Sb's valence shell holds 1.89 s and 2.23 p electrons, of which the p orbital along the axis of Vzz holds 0.86 electrons, and the two across it 0.68 each on average. These counts move charge from anions to cations, so they compare only between sites with like neighbours, and to about 0.03 electron. In our tests an imbalance of under 0.2 electron followed the gradient poorly. In a few test crystals an s electron was worth about −19 mm/s of shift, and a p electron +1."]}, "run_times": {"this_property": ["r²SCAN+rVV10 single point with electric field gradients (12 atoms, 126 k-points): 21 s on 4 vCPUs (Intel Xeon).", "r²SCAN+rVV10 single point (12 atoms, 126 k-points): 28 s on 4 vCPUs (Intel Xeon).", "Together these used 3.3 vCPU-minutes."]}}